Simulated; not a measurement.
{"material": "amorphous Ti₀.₆Si₀.₄O₁.₇₁N₀.₁₉ on 4H-SiC", "family": "amorphous insulators on GaN and silicon carbide", "design": {"channel": "4H-SiC", "host": "Ti", "guest": "Si", "share": 0.4, "nitrogen": 0.1}, "what": "one periodic stack of amorphous Ti₀.₆Si₀.₄O₁.₇₁N₀.₁₉ and 4H-SiC(0001), with two interfaces", "formula": "Ti21C120H24N8O70Si134", "method": "Quenched from the melt with the learned potential PET-MAD, and partly relaxed in r²SCAN with the channel's inner planes held. The barriers use this stack's line-up, HSE06 edges for the channel, and dielectric-dependent PBE0 edges for the vibrating glass. The channel is two mirrored halves, whose backs are capped with hydrogen and face each other across a gap.", "check_against_measurements": {"summary": "Barriers for holes were compared with 18 photoemission values from three groups, mostly of simple oxides on GaN. A change of insulator within one group's values was 0.63 eV off, against 1.03 eV for predicting no change, but among the metal oxides alone it was hardly better than predicting no change. Barriers for electrons failed the same check (1.6 eV off, no better than no change), and oxynitrides, the interface's own dipole and the other properties are unchecked.", "properties": {"barrier for holes": {"bar": "missed, with an error in a change of 0.63 eV, where 0.5 was allowed and predicting no change gives 1.03", "least_change_taken_as_resolved": "0.65 eV"}}, "failed": {"barrier for electrons": "an error in a change of 1.63 eV, against a bar of 0.50 and 1.60 for predicting no change"}}, "known_limit": "Against 12 measured cases on GaN and SiC, ten of this method's conduction edges were within about 0.8 eV, as often high as low. MgO's was about 3 eV too low, and that of an oxide of Al and Ti 1.5 eV too high. So a change in the barrier for electrons between insulators was no better than predicting none.", "caveats": ["By our own rule, a cell is partly crystallised if its cations' strongest Bragg peak is over half a perfect crystal's. Glassy ones have 0.15 to 0.4 of it, and some lie between.", "The hybrid's gaps of these glasses can miss those of real films by about 2 eV either way. Silica's is 9.9 eV against a measured 8.9 (Afanas'ev and Stesmans, 2000), and MgO's barriers on GaN are 2.3 eV for holes and 0.1 for electrons, against a measured 1.2 and 2.8 (Supardan and colleagues, 2019)."], "quench_ps": 13.8, "partly_crystallised": false, "strongest_bragg_peak_of_the_cations": 0.21, "barriers_ev": {"electrons": 0.22, "holes": 1.883}, "r2scan_gap_at_one_k_point_ev": 2.046, "largest_force_left_ev_angstrom": 0.055, "structure_from_learned_potential": {"lattice_angstrom": [[9.228, 5.328, 0.0], [-9.228, 5.328, 0.0], [0.0, 0.0, 46.856]], "sites_fractional": [["Si", 0.0016, 0.4997, 0.5852], ["Si", 0.1575, 0.8274, 0.5856], ["Si", 0.9917, 0.9938, 0.5852], ["Si", 0.1648, 0.3339, 0.5865], ["Si", 0.3335, 0.6709, 0.5841], ["Si", 0.3306, 0.1633, 0.5854], ["Si", 0.4968, 0.4965, 0.5861], ["Si", 0.66, 0.8349, 0.5836], ["Si", 0.4933, 0.0021, 0.584], ["Si", 0.662, 0.3295, 0.5843], ["Si", 0.8291, 0.667, 0.5855], ["Si", 0.8288, 0.1654, 0.5842], ["C", 0.1648, 0.6654, 0.5712], ["C", 0.3251, 0.9968, 0.5715], ["C", 0.1631, 0.1651, 0.5735], ["C", 0.3315, 0.5003, 0.5725], ["C", 0.4963, 0.8364, 0.5702], ["C", 0.4963, 0.3308, 0.5712], ["C", 0.6617, 0.6659, 0.5721], ["C", 0.8294, 0.9994, 0.5711], ["C", 0.6634, 0.166, 0.5707], ["C", 0.8317, 0.4986, 0.5728], ["C", 0.9949, 0.8307, 0.571], ["C", 0.9984, 0.3321, 0.572], ["Si", 0.1664, 0.6666, 0.5311], ["Si", 0.3315, 0.9993, 0.5313], ["Si", 0.1663, 0.1664, 0.532], ["Si", 0.3331, 0.5, 0.5316], ["Si", 0.4993, 0.834, 0.5305], ["Si", 0.4993, 0.3329, 0.5312], ["Si", 0.6657, 0.6663, 0.5315], ["Si", 0.8327, 0.9998, 0.531], ["Si", 0.6661, 0.1665, 0.5308], ["Si", 0.8332, 0.4999, 0.5316], ["Si", 0.9992, 0.8329, 0.5312], ["Si", 0.0001, 0.3334, 0.5314], ["C", 0.1667, 0.5, 0.5178], ["C", 0.3333, 0.8333, 0.5178], ["C", 0.1667, 1.0, 0.5178], ["C", 0.3333, 0.3333, 0.5178], ["C", 0.5, 0.6667, 0.5178], ["C", 0.5, 0.1667, 0.5178], ["C", 0.6667, 0.5, 0.5178], ["C", 0.8333, 0.8333, 0.5178], ["C", 0.6667, 1.0, 0.5178], ["C", 0.8333, 0.3333, 0.5178], ["C", 0.0, 0.6667, 0.5178], ["C", 0.0, 0.1667, 0.5178], ["Si", 0.1667, 0.5, 0.4774], ["Si", 0.3333, 0.8333, 0.4774], ["Si", 0.1667, 1.0, 0.4774], ["Si", 0.3333, 0.3333, 0.4774], ["Si", 0.5, 0.6667, 0.4774], ["Si", 0.5, 0.1667, 0.4774], ["Si", 0.6667, 0.5, 0.4774], ["Si", 0.8333, 0.8333, 0.4774], ["Si", 0.6667, 1.0, 0.4774], ["Si", 0.8333, 0.3333, 0.4774], ["Si", 0.0, 0.6667, 0.4774], ["Si", 0.0, 0.1667, 0.4774], ["C", 0.1667, 0.6667, 0.4639], ["C", 0.3333, 0.0, 0.4639], ["C", 0.1667, 0.1667, 0.4639], ["C", 0.3333, 0.5, 0.4639], ["C", 0.5, 0.8333, 0.4639], ["C", 0.5, 0.3333, 0.4639], ["C", 0.6667, 0.6667, 0.4639], ["C", 0.8333, 0.0, 0.4639], ["C", 0.6667, 0.1667, 0.4639], ["C", 0.8333, 0.5, 0.4639], ["C", 0.0, 0.8333, 0.4639], ["C", 0.0, 0.3333, 0.4639], ["Si", 0.1667, 0.6667, 0.4236], ["Si", 0.3333, 0.0, 0.4236], ["Si", 0.1667, 0.1667, 0.4236], ["Si", 0.3333, 0.5, 0.4236], ["Si", 0.5, 0.8333, 0.4236], ["Si", 0.5, 0.3333, 0.4236], ["Si", 0.6667, 0.6667, 0.4236], ["Si", 0.8333, 0.0, 0.4236], ["Si", 0.6667, 0.1667, 0.4236], ["Si", 0.8333, 0.5, 0.4236], ["Si", 0.0, 0.8333, 0.4236], ["Si", 0.0, 0.3333, 0.4236], ["C", 1.0, 0.5, 0.4103], ["C", 0.1667, 0.8333, 0.4103], ["C", 0.0, 0.0, 0.4103], ["C", 0.1667, 0.3333, 0.4103], ["C", 0.3333, 0.6667, 0.4103], ["C", 0.3333, 0.1667, 0.4103], ["C", 0.5, 0.5, 0.4103], ["C", 0.6667, 0.8333, 0.4103], ["C", 0.5, 1.0, 0.4103], ["C", 0.6667, 0.3333, 0.4103], ["C", 0.8333, 0.6667, 0.4103], ["C", 0.8333, 0.1667, 0.4103], ["Si", 1.0, 0.5, 0.3699], ["Si", 0.1667, 0.8333, 0.3699], ["Si", 0.0, 0.0, 0.3699], ["Si", 0.1667, 0.3333, 0.3699], ["Si", 0.3333, 0.6667, 0.3699], ["Si", 0.3333, 0.1667, 0.3699], ["Si", 0.5, 0.5, 0.3699], ["Si", 0.6667, 0.8333, 0.3699], ["Si", 0.5, 1.0, 0.3699], ["Si", 0.6667, 0.3333, 0.3699], ["Si", 0.8333, 0.6667, 0.3699], ["Si", 0.8333, 0.1667, 0.3699], ["C", 0.1667, 0.6667, 0.3565], ["C", 0.3333, 0.0, 0.3565], ["C", 0.1667, 0.1667, 0.3565], ["C", 0.3333, 0.5, 0.3565], ["C", 0.5, 0.8333, 0.3565], ["C", 0.5, 0.3333, 0.3565], ["C", 0.6667, 0.6667, 0.3565], ["C", 0.8333, 0.0, 0.3565], ["C", 0.6667, 0.1667, 0.3565], ["C", 0.8333, 0.5, 0.3565], ["C", 0.0, 0.8333, 0.3565], ["C", 0.0, 0.3333, 0.3565], ["H", 0.1667, 0.6667, 0.3336], ["H", 0.3333, 0.0, 0.3336], ["H", 0.1667, 0.1667, 0.3336], ["H", 0.3333, 0.5, 0.3336], ["H", 0.5, 0.8333, 0.3336], ["H", 0.5, 0.3333, 0.3336], ["H", 0.6667, 0.6667, 0.3336], ["H", 0.8333, 0.0, 0.3336], ["H", 0.6667, 0.1667, 0.3336], ["H", 0.8333, 0.5, 0.3336], ["H", 0.0, 0.8333, 0.3336], ["H", 0.0, 0.3333, 0.3336], ["Si", 0.0034, 0.5039, 0.9993], ["Si", 0.1681, 0.8331, 0.9992], ["Si", 0.0016, 0.0037, 0.9988], ["Si", 0.1694, 0.3348, 0.9992], ["Si", 0.3303, 0.6686, 0.9998], ["Si", 0.3369, 0.171, 0.0005], ["Si", 0.4965, 0.504, 0.0024], ["Si", 0.6664, 0.8382, 0.9993], ["Si", 0.5012, 0.0012, 0.001], ["Si", 0.6683, 0.3366, 0.0011], ["Si", 0.8258, 0.6614, 0.998], ["Si", 0.8379, 0.1691, 0.9995], ["C", 0.1658, 0.6685, 0.0142], ["C", 0.3341, 0.0023, 0.0128], ["C", 0.1681, 0.1678, 0.0132], ["C", 0.3293, 0.5016, 0.0141], ["C", 0.4995, 0.8341, 0.0134], ["C", 0.5022, 0.3369, 0.0143], ["C", 0.6668, 0.6712, 0.0129], ["C", 0.8348, 0.0018, 0.013], ["C", 0.6696, 0.1693, 0.0131], ["C", 0.8351, 0.5023, 0.0132], ["C", 0.997, 0.8322, 0.0106], ["C", 0.0026, 0.3354, 0.0126], ["Si", 0.1663, 0.6668, 0.0538], ["Si", 0.3332, 0.0001, 0.0535], ["Si", 0.1667, 0.1669, 0.0536], ["Si", 0.3317, 0.5, 0.054], ["Si", 0.4998, 0.8331, 0.0537], ["Si", 0.5004, 0.3337, 0.0542], ["Si", 0.6673, 0.6681, 0.0535], ["Si", 0.8337, 0.0003, 0.0535], ["Si", 0.6676, 0.1672, 0.0537], ["Si", 0.8341, 0.501, 0.0536], ["Si", 0.999, 0.8327, 0.0526], ["Si", 0.0008, 0.3338, 0.0533], ["C", 0.1667, 0.5, 0.0671], ["C", 0.3333, 0.8333, 0.0671], ["C", 0.1667, 1.0, 0.0671], ["C", 0.3333, 0.3333, 0.0671], ["C", 0.5, 0.6667, 0.0671], ["C", 0.5, 0.1667, 0.0671], ["C", 0.6667, 0.5, 0.0671], ["C", 0.8333, 0.8333, 0.0671], ["C", 0.6667, 1.0, 0.0671], ["C", 0.8333, 0.3333, 0.0671], ["C", 0.0, 0.6667, 0.0671], ["C", 0.0, 0.1667, 0.0671], ["Si", 0.1667, 0.5, 0.1075], ["Si", 0.3333, 0.8333, 0.1075], ["Si", 0.1667, 1.0, 0.1075], ["Si", 0.3333, 0.3333, 0.1075], ["Si", 0.5, 0.6667, 0.1075], ["Si", 0.5, 0.1667, 0.1075], ["Si", 0.6667, 0.5, 0.1075], ["Si", 0.8333, 0.8333, 0.1075], ["Si", 0.6667, 1.0, 0.1075], ["Si", 0.8333, 0.3333, 0.1075], ["Si", 0.0, 0.6667, 0.1075], ["Si", 0.0, 0.1667, 0.1075], ["C", 0.1667, 0.6667, 0.1209], ["C", 0.3333, 0.0, 0.1209], ["C", 0.1667, 0.1667, 0.1209], ["C", 0.3333, 0.5, 0.1209], ["C", 0.5, 0.8333, 0.1209], ["C", 0.5, 0.3333, 0.1209], ["C", 0.6667, 0.6667, 0.1209], ["C", 0.8333, 0.0, 0.1209], ["C", 0.6667, 0.1667, 0.1209], ["C", 0.8333, 0.5, 0.1209], ["C", 0.0, 0.8333, 0.1209], ["C", 0.0, 0.3333, 0.1209], ["Si", 0.1667, 0.6667, 0.1612], ["Si", 0.3333, 0.0, 0.1612], ["Si", 0.1667, 0.1667, 0.1612], ["Si", 0.3333, 0.5, 0.1612], ["Si", 0.5, 0.8333, 0.1612], ["Si", 0.5, 0.3333, 0.1612], ["Si", 0.6667, 0.6667, 0.1612], ["Si", 0.8333, 0.0, 0.1612], ["Si", 0.6667, 0.1667, 0.1612], ["Si", 0.8333, 0.5, 0.1612], ["Si", 0.0, 0.8333, 0.1612], ["Si", 0.0, 0.3333, 0.1612], ["C", 1.0, 0.5, 0.1745], ["C", 0.1667, 0.8333, 0.1745], ["C", 0.0, 0.0, 0.1745], ["C", 0.1667, 0.3333, 0.1745], ["C", 0.3333, 0.6667, 0.1745], ["C", 0.3333, 0.1667, 0.1745], ["C", 0.5, 0.5, 0.1745], ["C", 0.6667, 0.8333, 0.1745], ["C", 0.5, 1.0, 0.1745], ["C", 0.6667, 0.3333, 0.1745], ["C", 0.8333, 0.6667, 0.1745], ["C", 0.8333, 0.1667, 0.1745], ["Si", 1.0, 0.5, 0.2149], ["Si", 0.1667, 0.8333, 0.2149], ["Si", 0.0, 0.0, 0.2149], ["Si", 0.1667, 0.3333, 0.2149], ["Si", 0.3333, 0.6667, 0.2149], ["Si", 0.3333, 0.1667, 0.2149], ["Si", 0.5, 0.5, 0.2149], ["Si", 0.6667, 0.8333, 0.2149], ["Si", 0.5, 1.0, 0.2149], ["Si", 0.6667, 0.3333, 0.2149], ["Si", 0.8333, 0.6667, 0.2149], ["Si", 0.8333, 0.1667, 0.2149], ["C", 0.1667, 0.6667, 0.2284], ["C", 0.3333, 0.0, 0.2284], ["C", 0.1667, 0.1667, 0.2284], ["C", 0.3333, 0.5, 0.2284], ["C", 0.5, 0.8333, 0.2284], ["C", 0.5, 0.3333, 0.2284], ["C", 0.6667, 0.6667, 0.2284], ["C", 0.8333, 0.0, 0.2284], ["C", 0.6667, 0.1667, 0.2284], ["C", 0.8333, 0.5, 0.2284], ["C", 0.0, 0.8333, 0.2284], ["C", 0.0, 0.3333, 0.2284], ["H", 0.1667, 0.6667, 0.2512], ["H", 0.3333, 0.0, 0.2512], ["H", 0.1667, 0.1667, 0.2512], ["H", 0.3333, 0.5, 0.2512], ["H", 0.5, 0.8333, 0.2512], ["H", 0.5, 0.3333, 0.2512], ["H", 0.6667, 0.6667, 0.2512], ["H", 0.8333, 0.0, 0.2512], ["H", 0.6667, 0.1667, 0.2512], ["H", 0.8333, 0.5, 0.2512], ["H", 0.0, 0.8333, 0.2512], ["H", 0.0, 0.3333, 0.2512], ["Si", 0.4887, 0.2476, 0.7854], ["O", 0.9653, 0.9721, 0.6193], ["O", 0.0136, 0.3373, 0.8543], ["O", 0.1294, 0.8012, 0.6196], ["O", 0.6273, 0.6644, 0.7663], ["Si", 0.5106, 0.1761, 0.6391], ["Ti", 0.9176, 0.6228, 0.8926], ["O", 0.1785, 0.8263, 0.9647], ["O", 0.9972, 0.036, 0.7938], ["O", 0.4056, 0.7722, 0.8531], ["O", 0.2625, 0.256, 0.9115], ["O", 0.1409, 0.6373, 0.6687], ["Ti", 0.3997, 0.2741, 0.8841], ["O", 0.2917, 0.2482, 0.8524], ["O", 0.7172, 0.9348, 0.7548], ["O", 0.1749, 0.1804, 0.7398], ["Ti", 0.8131, 0.1575, 0.657], ["O", 0.9303, 0.114, 0.7167], ["O", 0.5274, 0.6642, 0.898], ["O", 0.4966, 0.3426, 0.8133], ["O", 0.9757, 0.8174, 0.6666], ["O", 0.3733, 0.9436, 0.7007], ["O", 0.6456, 0.3105, 0.6197], ["O", 0.1783, 0.3229, 0.9635], ["O", 0.4811, 0.7811, 0.7897], ["Ti", 0.3246, 0.3097, 0.6527], ["O", 0.1841, 0.2175, 0.6823], ["O", 0.6676, 0.8642, 0.9643], ["O", 0.5401, 0.9451, 0.9061], ["N", 0.4873, 0.3033, 0.6618], ["O", 0.9813, 0.3254, 0.6658], ["Si", 0.6016, 0.5656, 0.8954], ["Ti", 0.3614, 0.342, 0.9455], ["Ti", 0.6631, 0.5078, 0.649], ["O", 0.3253, 0.4952, 0.663], ["Si", 0.7763, 0.2342, 0.7872], ["O", 0.6098, 0.1995, 0.787], ["Ti", 0.8799, 0.3468, 0.9385], ["O", 0.993, 0.3207, 0.9151], ["N", 0.8228, 0.6657, 0.622], ["Si", 0.6394, 0.8104, 0.7794], ["N", 0.4878, 0.0042, 0.6209], ["Si", 0.7855, 0.0779, 0.7349], ["O", 0.6644, 0.0476, 0.7104], ["O", 0.3496, 0.1918, 0.9655], ["Si", 0.3608, 0.3581, 0.825], ["O", 0.788, 0.6274, 0.9631], ["O", 0.6634, 0.6744, 0.6642], ["Si", 0.2327, 0.5382, 0.733], ["Si", 0.4947, 0.8518, 0.6327], ["Si", 0.6017, 0.1145, 0.8937], ["N", 0.8456, 0.168, 0.9619], ["Ti", 0.3676, 0.6714, 0.8198], ["O", 0.2393, 0.2983, 0.7995], ["Ti", 0.8443, 0.846, 0.6478], ["O", 0.6074, 0.1344, 0.6658], ["O", 0.8179, 0.2172, 0.7543], ["N", 0.5077, 0.8405, 0.668], ["O", 0.4782, 0.1512, 0.8853], ["O", 0.1718, 0.3456, 0.6217], ["Si", 0.1067, 0.2212, 0.7127], ["O", 0.2649, 0.6614, 0.91], ["Ti", 0.4784, 0.6426, 0.6829], ["O", 0.724, 0.1467, 0.8699], ["Ti", 0.6551, 0.0061, 0.9441], ["O", 0.3224, 0.5098, 0.7574], ["Ti", 0.2441, 0.741, 0.7024], ["O", 0.3174, 0.6719, 0.9654], ["O", 0.6895, 0.1874, 0.923], ["O", 0.5076, 0.3488, 0.7577], ["O", 0.0222, 0.506, 0.6203], ["O", 0.821, 0.5145, 0.6637], ["Ti", 0.987, 0.6751, 0.6466], ["O", 0.0669, 0.7257, 0.9136], ["N", 0.0103, 0.506, 0.9624], ["O", 0.5325, 0.4513, 0.8691], ["O", 0.0046, 0.0248, 0.9638], ["O", 0.9515, 0.5681, 0.8579], ["N", 0.5525, 0.4386, 0.9227], ["O", 0.7987, 0.1191, 0.8058], ["O", 0.7747, 0.6709, 0.8925], ["Ti", 0.4915, 0.5061, 0.7483], ["O", 0.8229, 0.1699, 0.619], ["Ti", 0.0039, 0.1584, 0.939], ["O", 0.4965, 0.4786, 0.6206], ["Ti", 0.9054, 0.169, 0.8743], ["O", 0.478, 0.5007, 0.9683], ["O", 0.8134, 0.4717, 0.92], ["Ti", 0.4257, 0.7531, 0.8908], ["O", 0.3477, 0.1627, 0.6211], ["O", 0.3996, 0.525, 0.8285], ["O", 0.6389, 0.8444, 0.6185], ["O", 0.3244, 0.1064, 0.7836], ["O", 0.1744, 0.5944, 0.8159], ["Si", 0.531, 0.9864, 0.688], ["Ti", 0.1683, 0.6751, 0.9433], ["O", 0.5161, 0.5402, 0.7107], ["Ti", 0.1312, 0.472, 0.6488], ["O", 0.7374, 0.8524, 0.8082], ["Si", 0.6994, 0.4788, 0.9438], ["O", 0.6753, 0.3469, 0.9656], ["O", 0.8789, 0.3903, 0.8019], ["O", 0.8268, 0.004, 0.6632], ["O", 0.8976, 0.0592, 0.9087], ["N", 0.3619, 0.6686, 0.7104], ["O", 0.3542, 0.6997, 0.6191], ["Si", 0.8654, 0.0165, 0.8143], ["O", 0.1422, 0.6267, 0.7343], ["Ti", 0.175, 0.1413, 0.7776], ["Ti", 0.0019, 0.4718, 0.8323], ["O", 0.134, 0.3849, 0.7169], ["O", 0.9075, 0.0458, 0.8479], ["O", 0.5199, 0.0077, 0.9659]]}, "structure_after_r2scan": {"lattice_angstrom": [[9.228, 5.328, 0.0], [-9.228, 5.328, 0.0], [0.0, 0.0, 46.856]], "sites_fractional": [["Si", 0.0028, 0.4988, 0.5852], ["Si", 0.1594, 0.8269, 0.5854], ["Si", 0.9933, 0.9931, 0.5851], ["Si", 0.1661, 0.3333, 0.5861], ["Si", 0.3344, 0.6695, 0.584], ["Si", 0.3328, 0.1626, 0.5852], ["Si", 0.4981, 0.4951, 0.5862], ["Si", 0.6613, 0.8336, 0.5838], ["Si", 0.4948, 0.0007, 0.5839], ["Si", 0.664, 0.3287, 0.584], ["Si", 0.831, 0.6659, 0.5855], ["Si", 0.8305, 0.1648, 0.5842], ["C", 0.166, 0.6648, 0.5712], ["C", 0.3269, 0.9959, 0.5715], ["C", 0.1646, 0.1643, 0.5736], ["C", 0.3331, 0.4997, 0.5725], ["C", 0.4976, 0.835, 0.5702], ["C", 0.4981, 0.3303, 0.5712], ["C", 0.6632, 0.6652, 0.5724], ["C", 0.8304, 0.9986, 0.5713], ["C", 0.6646, 0.1647, 0.5707], ["C", 0.8329, 0.4977, 0.5728], ["C", 0.9967, 0.8304, 0.571], ["C", 0.9994, 0.3314, 0.5719], ["Si", 0.1665, 0.6664, 0.5311], ["Si", 0.3317, 0.999, 0.5312], ["Si", 0.1664, 0.1662, 0.5319], ["Si", 0.3334, 0.5, 0.5316], ["Si", 0.4995, 0.8339, 0.5306], ["Si", 0.4995, 0.3328, 0.5312], ["Si", 0.666, 0.6663, 0.5316], ["Si", 0.8327, 0.9996, 0.5311], ["Si", 0.6662, 0.1662, 0.5308], ["Si", 0.8335, 0.4997, 0.5316], ["Si", 0.9993, 0.8327, 0.5312], ["Si", 0.0002, 0.3332, 0.5314], ["C", 0.1667, 0.5, 0.5178], ["C", 0.3333, 0.8333, 0.5178], ["C", 0.1667, 1.0, 0.5178], ["C", 0.3333, 0.3333, 0.5178], ["C", 0.5, 0.6667, 0.5178], ["C", 0.5, 0.1667, 0.5178], ["C", 0.6667, 0.5, 0.5178], ["C", 0.8333, 0.8333, 0.5178], ["C", 0.6667, 1.0, 0.5178], ["C", 0.8333, 0.3333, 0.5178], ["C", 0.0, 0.6667, 0.5178], ["C", 0.0, 0.1667, 0.5178], ["Si", 0.1667, 0.5, 0.4774], ["Si", 0.3333, 0.8333, 0.4774], ["Si", 0.1667, 1.0, 0.4774], ["Si", 0.3333, 0.3333, 0.4774], ["Si", 0.5, 0.6667, 0.4774], ["Si", 0.5, 0.1667, 0.4774], ["Si", 0.6667, 0.5, 0.4774], ["Si", 0.8333, 0.8333, 0.4774], ["Si", 0.6667, 1.0, 0.4774], ["Si", 0.8333, 0.3333, 0.4774], ["Si", 0.0, 0.6667, 0.4774], ["Si", 0.0, 0.1667, 0.4774], ["C", 0.1667, 0.6667, 0.4639], ["C", 0.3333, 0.0, 0.4639], ["C", 0.1667, 0.1667, 0.4639], ["C", 0.3333, 0.5, 0.4639], ["C", 0.5, 0.8333, 0.4639], ["C", 0.5, 0.3333, 0.4639], ["C", 0.6667, 0.6667, 0.4639], ["C", 0.8333, 0.0, 0.4639], ["C", 0.6667, 0.1667, 0.4639], ["C", 0.8333, 0.5, 0.4639], ["C", 0.0, 0.8333, 0.4639], ["C", 0.0, 0.3333, 0.4639], ["Si", 0.1667, 0.6667, 0.4236], ["Si", 0.3333, 0.0, 0.4236], ["Si", 0.1667, 0.1667, 0.4236], ["Si", 0.3333, 0.5, 0.4236], ["Si", 0.5, 0.8333, 0.4236], ["Si", 0.5, 0.3333, 0.4236], ["Si", 0.6667, 0.6667, 0.4236], ["Si", 0.8333, 0.0, 0.4236], ["Si", 0.6667, 0.1667, 0.4236], ["Si", 0.8333, 0.5, 0.4236], ["Si", 0.0, 0.8333, 0.4236], ["Si", 0.0, 0.3333, 0.4236], ["C", 1.0, 0.5, 0.4103], ["C", 0.1667, 0.8333, 0.4103], ["C", 0.0, 0.0, 0.4103], ["C", 0.1667, 0.3333, 0.4103], ["C", 0.3333, 0.6667, 0.4103], ["C", 0.3333, 0.1667, 0.4103], ["C", 0.5, 0.5, 0.4103], ["C", 0.6667, 0.8333, 0.4103], ["C", 0.5, 1.0, 0.4103], ["C", 0.6667, 0.3333, 0.4103], ["C", 0.8333, 0.6667, 0.4103], ["C", 0.8333, 0.1667, 0.4103], ["Si", 1.0, 0.5, 0.3699], ["Si", 0.1667, 0.8333, 0.3699], ["Si", 0.0, 0.0, 0.3699], ["Si", 0.1667, 0.3333, 0.3699], ["Si", 0.3333, 0.6667, 0.3699], ["Si", 0.3333, 0.1667, 0.3699], ["Si", 0.5, 0.5, 0.3699], ["Si", 0.6667, 0.8333, 0.3699], ["Si", 0.5, 1.0, 0.3699], ["Si", 0.6667, 0.3333, 0.3699], ["Si", 0.8333, 0.6667, 0.3699], ["Si", 0.8333, 0.1667, 0.3699], ["C", 0.1667, 0.6667, 0.3565], ["C", 0.3333, 0.0, 0.3565], ["C", 0.1667, 0.1667, 0.3565], ["C", 0.3333, 0.5, 0.3565], ["C", 0.5, 0.8333, 0.3565], ["C", 0.5, 0.3333, 0.3565], ["C", 0.6667, 0.6667, 0.3565], ["C", 0.8333, 0.0, 0.3565], ["C", 0.6667, 0.1667, 0.3565], ["C", 0.8333, 0.5, 0.3565], ["C", 0.0, 0.8333, 0.3565], ["C", 0.0, 0.3333, 0.3565], ["H", 0.1667, 0.6667, 0.3336], ["H", 0.3333, 0.0, 0.3336], ["H", 0.1667, 0.1667, 0.3336], ["H", 0.3333, 0.5, 0.3336], ["H", 0.5, 0.8333, 0.3336], ["H", 0.5, 0.3333, 0.3336], ["H", 0.6667, 0.6667, 0.3336], ["H", 0.8333, 0.0, 0.3336], ["H", 0.6667, 0.1667, 0.3336], ["H", 0.8333, 0.5, 0.3336], ["H", 0.0, 0.8333, 0.3336], ["H", 0.0, 0.3333, 0.3336], ["Si", 0.0052, 0.504, 0.9996], ["Si", 0.1693, 0.8324, 0.9992], ["Si", 0.0026, 0.0026, 0.999], ["Si", 0.1718, 0.3334, 0.9992], ["Si", 0.3323, 0.6683, 0.0001], ["Si", 0.3386, 0.1704, 0.0006], ["Si", 0.4985, 0.5031, 0.0021], ["Si", 0.6675, 0.8374, 0.9995], ["Si", 0.5023, 0.0012, 0.0011], ["Si", 0.6706, 0.3361, 0.0012], ["Si", 0.8281, 0.6608, 0.9983], ["Si", 0.839, 0.1674, 0.9999], ["C", 0.1678, 0.6685, 0.0144], ["C", 0.3352, 0.0017, 0.0128], ["C", 0.1696, 0.1668, 0.0133], ["C", 0.3315, 0.5012, 0.014], ["C", 0.5009, 0.8341, 0.0136], ["C", 0.5042, 0.3364, 0.0141], ["C", 0.6682, 0.6704, 0.0127], ["C", 0.8359, 0.0006, 0.0133], ["C", 0.6707, 0.1687, 0.0132], ["C", 0.8364, 0.5016, 0.0135], ["C", 0.9987, 0.8317, 0.0107], ["C", 0.0045, 0.3347, 0.0125], ["Si", 0.1665, 0.6667, 0.0539], ["Si", 0.3333, 0.9999, 0.0535], ["Si", 0.167, 0.1667, 0.0536], ["Si", 0.332, 0.4999, 0.0539], ["Si", 0.4999, 0.8331, 0.0537], ["Si", 0.5007, 0.3337, 0.0541], ["Si", 0.6673, 0.6679, 0.0534], ["Si", 0.8338, 0.0, 0.0535], ["Si", 0.6678, 0.1672, 0.0537], ["Si", 0.8342, 0.5008, 0.0536], ["Si", 0.9992, 0.8324, 0.0527], ["Si", 0.0011, 0.3336, 0.0533], ["C", 0.1667, 0.5, 0.0671], ["C", 0.3333, 0.8333, 0.0671], ["C", 0.1667, 1.0, 0.0671], ["C", 0.3333, 0.3333, 0.0671], ["C", 0.5, 0.6667, 0.0671], ["C", 0.5, 0.1667, 0.0671], ["C", 0.6667, 0.5, 0.0671], ["C", 0.8333, 0.8333, 0.0671], ["C", 0.6667, 1.0, 0.0671], ["C", 0.8333, 0.3333, 0.0671], ["C", 0.0, 0.6667, 0.0671], ["C", 0.0, 0.1667, 0.0671], ["Si", 0.1667, 0.5, 0.1075], ["Si", 0.3333, 0.8333, 0.1075], ["Si", 0.1667, 1.0, 0.1075], ["Si", 0.3333, 0.3333, 0.1075], ["Si", 0.5, 0.6667, 0.1075], ["Si", 0.5, 0.1667, 0.1075], ["Si", 0.6667, 0.5, 0.1075], ["Si", 0.8333, 0.8333, 0.1075], ["Si", 0.6667, 1.0, 0.1075], ["Si", 0.8333, 0.3333, 0.1075], ["Si", 0.0, 0.6667, 0.1075], ["Si", 0.0, 0.1667, 0.1075], ["C", 0.1667, 0.6667, 0.1209], ["C", 0.3333, 0.0, 0.1209], ["C", 0.1667, 0.1667, 0.1209], ["C", 0.3333, 0.5, 0.1209], ["C", 0.5, 0.8333, 0.1209], ["C", 0.5, 0.3333, 0.1209], ["C", 0.6667, 0.6667, 0.1209], ["C", 0.8333, 0.0, 0.1209], ["C", 0.6667, 0.1667, 0.1209], ["C", 0.8333, 0.5, 0.1209], ["C", 0.0, 0.8333, 0.1209], ["C", 0.0, 0.3333, 0.1209], ["Si", 0.1667, 0.6667, 0.1612], ["Si", 0.3333, 0.0, 0.1612], ["Si", 0.1667, 0.1667, 0.1612], ["Si", 0.3333, 0.5, 0.1612], ["Si", 0.5, 0.8333, 0.1612], ["Si", 0.5, 0.3333, 0.1612], ["Si", 0.6667, 0.6667, 0.1612], ["Si", 0.8333, 0.0, 0.1612], ["Si", 0.6667, 0.1667, 0.1612], ["Si", 0.8333, 0.5, 0.1612], ["Si", 0.0, 0.8333, 0.1612], ["Si", 0.0, 0.3333, 0.1612], ["C", 1.0, 0.5, 0.1745], ["C", 0.1667, 0.8333, 0.1745], ["C", 0.0, 0.0, 0.1745], ["C", 0.1667, 0.3333, 0.1745], ["C", 0.3333, 0.6667, 0.1745], ["C", 0.3333, 0.1667, 0.1745], ["C", 0.5, 0.5, 0.1745], ["C", 0.6667, 0.8333, 0.1745], ["C", 0.5, 1.0, 0.1745], ["C", 0.6667, 0.3333, 0.1745], ["C", 0.8333, 0.6667, 0.1745], ["C", 0.8333, 0.1667, 0.1745], ["Si", 1.0, 0.5, 0.2149], ["Si", 0.1667, 0.8333, 0.2149], ["Si", 0.0, 0.0, 0.2149], ["Si", 0.1667, 0.3333, 0.2149], ["Si", 0.3333, 0.6667, 0.2149], ["Si", 0.3333, 0.1667, 0.2149], ["Si", 0.5, 0.5, 0.2149], ["Si", 0.6667, 0.8333, 0.2149], ["Si", 0.5, 1.0, 0.2149], ["Si", 0.6667, 0.3333, 0.2149], ["Si", 0.8333, 0.6667, 0.2149], ["Si", 0.8333, 0.1667, 0.2149], ["C", 0.1667, 0.6667, 0.2284], ["C", 0.3333, 0.0, 0.2284], ["C", 0.1667, 0.1667, 0.2284], ["C", 0.3333, 0.5, 0.2284], ["C", 0.5, 0.8333, 0.2284], ["C", 0.5, 0.3333, 0.2284], ["C", 0.6667, 0.6667, 0.2284], ["C", 0.8333, 0.0, 0.2284], ["C", 0.6667, 0.1667, 0.2284], ["C", 0.8333, 0.5, 0.2284], ["C", 0.0, 0.8333, 0.2284], ["C", 0.0, 0.3333, 0.2284], ["H", 0.1667, 0.6667, 0.2512], ["H", 0.3333, 0.0, 0.2512], ["H", 0.1667, 0.1667, 0.2512], ["H", 0.3333, 0.5, 0.2512], ["H", 0.5, 0.8333, 0.2512], ["H", 0.5, 0.3333, 0.2512], ["H", 0.6667, 0.6667, 0.2512], ["H", 0.8333, 0.0, 0.2512], ["H", 0.6667, 0.1667, 0.2512], ["H", 0.8333, 0.5, 0.2512], ["H", 0.0, 0.8333, 0.2512], ["H", 0.0, 0.3333, 0.2512], ["Si", 0.5048, 0.2324, 0.7842], ["O", 0.9684, 0.9697, 0.6193], ["O", 0.0263, 0.3129, 0.854], ["O", 0.1352, 0.8023, 0.6197], ["O", 0.6336, 0.6484, 0.7618], ["Si", 0.5161, 0.173, 0.6386], ["Ti", 0.9277, 0.6153, 0.8916], ["O", 0.1801, 0.8241, 0.9647], ["O", 0.0126, 0.0203, 0.7909], ["O", 0.4188, 0.7581, 0.8525], ["O", 0.2842, 0.2578, 0.9102], ["O", 0.1502, 0.6358, 0.6685], ["Ti", 0.4141, 0.2675, 0.8828], ["O", 0.3052, 0.2382, 0.8511], ["O", 0.7242, 0.9214, 0.7524], ["O", 0.1992, 0.1794, 0.738], ["Ti", 0.8196, 0.1556, 0.6571], ["O", 0.9473, 0.1034, 0.7166], ["O", 0.5369, 0.6574, 0.8978], ["O", 0.5117, 0.3253, 0.8125], ["O", 0.9796, 0.8136, 0.6664], ["O", 0.3891, 0.9434, 0.7034], ["O", 0.6505, 0.3095, 0.6195], ["O", 0.1835, 0.3197, 0.9634], ["O", 0.4934, 0.766, 0.7887], ["Ti", 0.3337, 0.3073, 0.6515], ["O", 0.1922, 0.2097, 0.6808], ["O", 0.668, 0.8636, 0.9644], ["O", 0.5476, 0.9376, 0.9064], ["N", 0.4946, 0.3, 0.6613], ["O", 0.9892, 0.322, 0.6662], ["Si", 0.6131, 0.5603, 0.8949], ["Ti", 0.3699, 0.3409, 0.945], ["Ti", 0.6727, 0.5053, 0.6485], ["O", 0.3288, 0.4891, 0.6624], ["Si", 0.7904, 0.2161, 0.7869], ["O", 0.6241, 0.1821, 0.7866], ["Ti", 0.8871, 0.3447, 0.9393], ["O", 0.015, 0.3301, 0.9194], ["N", 0.8282, 0.663, 0.6223], ["Si", 0.6476, 0.7924, 0.7762], ["N", 0.4909, 0.0026, 0.6211], ["Si", 0.7999, 0.0685, 0.7335], ["O", 0.6836, 0.0483, 0.7086], ["O", 0.3545, 0.1914, 0.9655], ["Si", 0.3769, 0.3442, 0.8234], ["O", 0.795, 0.6266, 0.9634], ["O", 0.6705, 0.671, 0.6645], ["Si", 0.2477, 0.5306, 0.7323], ["Si", 0.4952, 0.8483, 0.6327], ["Si", 0.6151, 0.1044, 0.892], ["N", 0.8472, 0.1656, 0.9621], ["Ti", 0.3824, 0.6571, 0.8193], ["O", 0.2557, 0.283, 0.7979], ["Ti", 0.8496, 0.8426, 0.6474], ["O", 0.612, 0.1311, 0.6658], ["O", 0.8343, 0.2052, 0.754], ["N", 0.5021, 0.8338, 0.6684], ["O", 0.4946, 0.1451, 0.8835], ["O", 0.1731, 0.3444, 0.6212], ["Si", 0.122, 0.2152, 0.7116], ["O", 0.2745, 0.658, 0.9102], ["Ti", 0.485, 0.6309, 0.6821], ["O", 0.7311, 0.1193, 0.8681], ["Ti", 0.6537, 0.0044, 0.9447], ["O", 0.3326, 0.496, 0.7571], ["Ti", 0.2674, 0.7395, 0.7012], ["O", 0.3218, 0.6722, 0.9657], ["O", 0.7046, 0.1838, 0.9207], ["O", 0.5251, 0.3358, 0.757], ["O", 0.0232, 0.5052, 0.6205], ["O", 0.8282, 0.5123, 0.6638], ["Ti", 0.9956, 0.6743, 0.6463], ["O", 0.0752, 0.7211, 0.9127], ["N", 0.015, 0.5091, 0.9629], ["O", 0.546, 0.4459, 0.8686], ["O", 0.0055, 0.0239, 0.9642], ["O", 0.9617, 0.544, 0.8587], ["N", 0.5654, 0.4387, 0.9228], ["O", 0.8106, 0.0969, 0.8046], ["O", 0.7862, 0.6656, 0.8914], ["Ti", 0.4951, 0.4839, 0.7459], ["O", 0.8257, 0.1685, 0.6192], ["Ti", 0.0112, 0.1616, 0.9397], ["O", 0.4993, 0.476, 0.6208], ["Ti", 0.9118, 0.1365, 0.8704], ["O", 0.4817, 0.4985, 0.9679], ["O", 0.8238, 0.4709, 0.9201], ["Ti", 0.4337, 0.7449, 0.8908], ["O", 0.3536, 0.1617, 0.6208], ["O", 0.4182, 0.5121, 0.8267], ["O", 0.6392, 0.8405, 0.6189], ["O", 0.3403, 0.0915, 0.782], ["O", 0.1879, 0.574, 0.8166], ["Si", 0.5414, 0.9855, 0.6882], ["Ti", 0.1733, 0.674, 0.9437], ["O", 0.5095, 0.5109, 0.7081], ["Ti", 0.1367, 0.4688, 0.6483], ["O", 0.7513, 0.8291, 0.8041], ["Si", 0.7106, 0.4794, 0.9439], ["O", 0.6832, 0.3455, 0.9655], ["O", 0.8922, 0.3694, 0.8027], ["O", 0.8286, 0.9995, 0.6632], ["O", 0.9283, 0.0685, 0.9064], ["N", 0.3814, 0.6618, 0.7111], ["O", 0.3545, 0.6971, 0.6192], ["Si", 0.8776, 0.9922, 0.8111], ["O", 0.1627, 0.6245, 0.7328], ["Ti", 0.1923, 0.1279, 0.7754], ["Ti", 0.0153, 0.4512, 0.833], ["O", 0.1467, 0.3777, 0.7163], ["O", 0.9163, 0.0116, 0.845], ["O", 0.5207, 0.0104, 0.9659]]}, "definitions": "The barrier for holes is the channel's valence edge less the insulator's, and that for electrons is the insulator's conduction edge less the channel's. By our own rule, the glass's valence edge passes over one filled level for every 20 anions, which in oxides usually puts it 0.2 to 0.7 eV under the highest, and with nitrogen can put it further. Its conduction edge passes over up to as many empty levels that are spread over fewer than ten atoms.", "run_times": ["r²SCAN and HSE06 on the channel's crystal (8 atoms): 8 s on 16 vCPUs (Intel Xeon).", "melt, quench and vibrations of the glass with PET-MAD, 6 runs (110 atoms): 905 to 2,408 s each on 4 vCPUs (AMD EPYC, Intel Xeon).", "r²SCAN relaxation of the glass in the DFT code, 6 runs (110 atoms): 207 to 624 s each on 16 vCPUs (AMD EPYC, Intel Xeon).", "levels of the glass in the DFT code, once with HSE06 and twice with dielectric-dependent PBE0, 6 runs (110 atoms): 294 to 1,551 s each on 16 vCPUs (AMD EPYC, Intel Xeon).", "melt and quench of the insulator on the channel with PET-MAD, 10 runs (281 atoms): 583 to 1,686 s each on 16 vCPUs (AMD EPYC, Intel Xeon).", "r²SCAN relaxation of the stack in the DFT code, 10 runs (377 atoms): 145 to 398 s each on 16 vCPUs (AMD EPYC, Intel Xeon)."]}